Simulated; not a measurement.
{"compound": "Zn2(C5H15N2Si)2(Et)2", "formula": "C14H40N4Si2Zn2", "g_per_mol": 451.4, "ligands_with_charges_guessed_from_their_bond_lengths": {"C5H15N2Si": "CN(C)[N-][Si](C)(C)C, bound by 1 N to 2 metal atoms", "Et": "C[CH2-], bound by 1 C"}, "crystal": "The start is a measured structure (at 223 K, Javed and Hoffman, 2010, doi:10.1039/c0dt00847h; COD 7026887). Some of its sites were disordered, and only one of each was kept. As it's used here, it's in P-1 and is made of molecules, with 1 C14H40N4Si2Zn2 in a primitive cell.", "method": "Plane-wave PAW DFT in VASP 6.6.1, at 520 eV, without spin–orbit coupling. rev-vdW-DF2 relaxed the crystal, with its cell and in its starting symmetry unless a mode at Γ proved clearly unstable, and the free molecule. r²SCAN-D4, r²SCAN+rVV10 and, in all but the dearest crystals, PBE0-D4 are single points on those structures. The compound is taken to stay this crystal and to evaporate whole: melting, other crystal forms, the loss of a ligand and decomposition weren't calculated, so a value doesn't show that it can be sublimed. Each molecule is in a cube that keeps it over 9 Å from its images, with a dipole correction. The crystal's k-mesh is 2×2×2 for its energies, in a primitive cell of 7.9×9.0×9.4 Å. PBE0's exact exchange is cut off at 7 Å in both phases. No other size of molecule was tried in the vapour. Its vibrations weren't calculated, so it has no vapour pressure, and the crystal's stability is untested.", "known_errors": ["In a check against measurements, rev-vdW-DF2 met our marks for enthalpies and temperatures, but missed our mark for changes between like compounds. They're mostly halides, carbonyls, cyclopentadienyls and β-diketonates, with no amide or alkoxide. Some vibrations, single points and gases' shapes were redone after its first scores.", "On 69 measured crystals the enthalpy's mean error was 13% in rev-vdW-DF2, 13% in r²SCAN-D4, 19% in r²SCAN+rVV10 and 11% in PBE0-D4, with biases of +8%, +3%, +17% and +3%. Part of that is the measurements', as two of one compound differ by 13% on average, in the 39 that have several. In rev-vdW-DF2 the change between 92 like pairs was off by 14 kJ/mol (81% of its mean size), with the right sign in 40 of the 53 changes of 10 kJ/mol or more.", "On 29, the kelvins at which a measured pressure is reached were off by 8%, 12%, 8% and 12%, in that order of methods, and the pressures by a mean 1.0, 1.6, 1.0 and 1.7 powers of ten. For the 16 metal-organics, hypothetical packings included, log10 of the calculated pressure over the measured one averaged +1.2, +1.9, +0.1 and +2.4, and 9 M(acac)3's entropies of sublimation were 12 to 20% too high, which r²SCAN+rVV10's high enthalpies offset.", "Hypothetical packings were off by 24% in 25 enthalpies and 15% in 6 temperatures, in rev-vdW-DF2. The worst temperature, ZrBr4's, was off by -44%.", "A second DFT program, our DFT code, repeated 44 early crystals' static energies on the same structures. It differed by a mean 1.5% in r²SCAN+rVV10, but was always lower in rev-vdW-DF2: by 4 to 7% for compounds with carbon, and by up to 18% for halides.", "In small crystals, 680 eV (six tested) or finer grids (five) moved the static energies by 0.6% at most. Another 3 Å on the least vacuum and the mesh's least repeat (eleven) moved them by up to 0.3%, or 2% in SbI3. A larger cell for the vibrations moved six crystals' entropies by up to 1.6%, and their lowest optical modes by up to 7%, but in 39 whose first cell had forces of over 0.04 eV/Å it moved the entropy by up to 6%, and in 17 of those a low mode by 10 to 58%. ", "For a random 30 early molecules of over 35 atoms, a longer search of the gas's shapes, from another seed, gained at most 0.6 kJ/mol (0.3% of the static energy). "], "spin": {"net_unpaired_electrons": "0", "about": "No other spin of the crystal's own molecule was calculated. The monomer's spin was chosen separately."}, "sublimation": [{"change": "Zn2(C5H15N2Si)2(Et)2, crystal → Zn2(C5H15N2Si)2(Et)2, gas", "static_energy_kJ_per_mol": {"rev-vdW-DF2": 129.6, "r²SCAN-D4": 115.6, "r²SCAN+rVV10": 131.8, "PBE0-D4": 111.4, "range": "20.4 kJ/mol, 17% of their mean size"}, "enthalpy_at_298_K_kJ_per_mol_guessed_as_2RT_less": {"rev-vdW-DF2": 124.6, "r²SCAN-D4": 110.6, "r²SCAN+rVV10": 126.8, "PBE0-D4": 106.5, "range": "20.3 kJ/mol, 17% of their mean size"}}, {"change": "1/2 Zn2(C5H15N2Si)2(Et)2, crystal → ZnC7H20N2Si (the monomer), gas", "static_energy_kJ_per_mol": {"rev-vdW-DF2": 103.9, "r²SCAN-D4": 108.2, "r²SCAN+rVV10": 119.0, "PBE0-D4": 105.9, "range": "15.1 kJ/mol, 14% of their mean size"}, "enthalpy_at_298_K_kJ_per_mol_guessed_as_2RT_less": {"rev-vdW-DF2": 98.9, "r²SCAN-D4": 103.2, "r²SCAN+rVV10": 114.0, "PBE0-D4": 101.0, "range": "15.1 kJ/mol, 14% of their mean size"}}], "parts_of_the_first_static_energy_kJ_per_mol": {"parting_the_rigid_molecules_in_rev-vdW-DF2": 132.3, "their_relaxing_in_the_gas_in_rev-vdW-DF2": -2.8, "the_D4_term_of_r²SCAN-D4": 79.5, "the_D4_term_of_PBE0-D4": 125.9}, "in_rev-vdW-DF2": {"mean_bonds_Å": {"measured": {"Zn–C": 1.96, "Zn–N": 2.053}, "relaxed_crystal": {"Zn–C": 1.972, "Zn–N": 2.068}, "gas": {"Zn–C": 1.971, "Zn–N": 2.071}}, "crystal": {"density_g_per_cm3": 1.322, "short_contacts_between_molecules_Å": {"N···H": 2.63, "H···H": 2.29, "C···H": 2.87}, "space_group": "P-1", "hall_symbol": "-P 1", "cell_Å_and_degrees": [7.86, 8.962, 9.352, 110.596, 107.08, 98.136], "fractional_sites": "Zn 0.3599 0.5876 0.5192; Si 0.2502 0.2667 0.1827; N 0.4502 0.5234 0.2051; N 0.4236 0.4545 0.3223; C 0.3995 0.6785 0.2377; C 0.6387 0.5420 0.2092; C 0.2266 0.8882 0.5646; C 0.1804 0.7141 0.5605; C 0.3346 0.1321 0.0288; C 0.2003 0.1501 0.3056; C 0.0333 0.3110 0.0746; H 0.4162 0.7253 0.1468; H 0.4870 0.7754 0.3631; H 0.2538 0.6578 0.2257; H 0.6526 0.5863 0.1160; H 0.6693 0.4211 0.1790; H 0.7427 0.6309 0.3319; H 0.1256 0.9568 0.5929; H 0.2285 0.8841 0.4459; H 0.3639 0.9650 0.6588; H 0.0426 0.6400 0.4651; H 0.1708 0.7228 0.6786; H 0.4653 0.1108 0.0917; H 0.3584 0.1876 0.9459; H 0.2331 0.0097 0.9513; H 0.1546 0.2204 0.4033; H 0.3221 0.1136 0.3628; H 0.0883 0.0347 0.2241; H 0.9855 0.3944 0.1636; H 0.0577 0.3703 0.9946; H 0.9197 0.1962 0.9971"}, "gas": {"Zn2(C5H15N2Si)2(Et)2": {"search": "The learned potential OrbMol-v2 relaxed 40 shaken starts, with any groups turned, and no other isomer tried. DFT relaxed the shape that it has in the crystal's start, and the potential's lowest. They ended within 0.3 kJ/mol.", "ligand_atoms_at_bonding_distance": "Zn has 1 C and 2 N (×2)", "dipole_D": 0.0, "structure_Å": "Zn 0.979 -0.089 -1.070; Zn -0.979 0.089 1.070; Si -1.684 1.636 -1.637; Si 1.684 -1.636 1.637; N -1.952 -0.846 -1.746; N 1.952 0.846 1.746; N -1.083 0.090 -0.998; N 1.083 -0.090 0.998; C -1.162 -1.716 -2.600; C -2.806 -1.593 -0.840; C 1.162 1.716 2.600; C 2.806 1.593 0.840; C 2.647 -1.709 -2.905; C -2.647 1.709 2.905; C 2.305 -0.262 -2.519; C -2.305 0.262 2.519; C -3.516 1.863 -1.279; C -0.743 3.024 -0.768; C -1.374 1.778 -3.485; C 3.516 -1.863 1.279; C 0.743 -3.024 0.768; C 1.374 -1.778 3.485; H -1.838 -2.380 -3.162; H -0.452 -2.349 -2.019; H -0.586 -1.114 -3.317; H -3.447 -2.271 -1.425; H -3.448 -0.903 -0.276; H -2.221 -2.203 -0.112; H 0.452 2.349 2.019; H 0.586 1.114 3.317; H 1.838 2.380 3.162; H 3.447 2.271 1.425; H 3.448 0.903 0.276; H 2.221 2.203 0.112; H 3.393 -1.757 -3.718; H 1.760 -2.264 -3.254; H 3.063 -2.276 -2.055; H -3.393 1.757 3.718; H -1.760 2.264 3.254; H -3.063 2.276 2.055; H 1.927 0.279 -3.405; H 3.224 0.267 -2.210; H -1.927 -0.279 3.405; H -3.224 -0.267 2.210; H -3.733 1.793 -0.201; H -4.122 1.108 -1.803; H -3.848 2.857 -1.621; H 0.345 2.978 -0.941; H -0.913 3.037 0.321; H -1.092 3.994 -1.160; H -0.300 1.706 -3.722; H -1.903 0.989 -4.041; H -1.733 2.751 -3.859; H 3.733 -1.793 0.201; H 4.122 -1.108 1.803; H 3.848 -2.857 1.621; H -0.345 -2.978 0.941; H 0.913 -3.037 -0.321; H 1.092 -3.994 1.160; H 1.733 -2.751 3.859; H 0.300 -1.706 3.722; H 1.903 -0.989 4.041"}, "ZnC7H20N2Si (the monomer)": {"search": "The learned potential OrbMol-v2 relaxed 72 shaken starts, with its groups turned and its ligands swung about the metal. DFT relaxed the shape that it has in the crystal's start, and the potential's lowest. The second ended lower, by 0.4 kJ/mol. A longer search with the potential, from another seed, then proposed a form. DFT relaxed that, which gained under 0.3 kJ/mol, if anything.", "net_unpaired_electrons": 0, "ligand_atoms_at_bonding_distance": "Zn has 1 C and 1 N", "dipole_D": 0.85, "structure_Å": "Zn 0.993 0.300 -0.852; Si -1.111 -1.021 1.117; N -1.010 1.603 0.808; N -0.395 0.381 0.375; C -0.044 2.448 1.492; C -1.624 2.294 -0.314; C 2.465 -1.383 -2.733; C 2.426 0.030 -2.128; C -2.939 -1.165 0.695; C -0.168 -2.496 0.416; C -0.933 -0.975 2.990; H -0.535 3.367 1.847; H 0.800 2.735 0.816; H 0.373 1.906 2.351; H -2.369 1.639 -0.784; H -0.866 2.574 -1.087; H -2.119 3.213 0.037; H 3.295 -1.493 -3.452; H 1.536 -1.624 -3.272; H 2.600 -2.157 -1.961; H 2.312 0.785 -2.924; H 3.380 0.258 -1.623; H -3.092 -1.283 -0.390; H -3.478 -0.260 1.018; H -3.403 -2.029 1.199; H 0.905 -2.458 0.666; H -0.263 -2.567 -0.681; H -0.564 -3.436 0.834; H 0.127 -0.976 3.291; H -1.401 -0.064 3.396; H -1.421 -1.842 3.463"}}}, "run_times": ["r²SCAN single point on a molecule, to choose its spin, in VASP, 2 runs (31 to 62 atoms): 41 to 75 s each on 16 vCPUs (AMD EPYC, Intel Xeon).", "rev-vdW-DF2 relaxation of a crystal and its cell in VASP (62 atoms): 462 s on 16 vCPUs (AMD EPYC).", "single points on a crystal, up to r²SCAN+rVV10, in VASP (62 atoms): 181 s on 16 vCPUs (AMD EPYC).", "single points on a crystal, up to PBE0, in VASP (62 atoms): 1,723 s on 16 vCPUs (AMD EPYC).", "rev-vdW-DF2 single point on a molecule in its crystal's shape, in VASP (62 atoms): 133 s on 16 vCPUs (AMD EPYC).", "a search of a molecule's shapes, with the learned potential OrbMol-v2, 4 runs (31 to 62 atoms): 32 to 247 s each on 8 vCPUs (AMD EPYC, Intel Xeon).", "rev-vdW-DF2 relaxation of a molecule in VASP, 5 runs (31 to 62 atoms): 479 to 793 s each on 16 vCPUs (AMD EPYC).", "single points on a molecule, up to r²SCAN+rVV10, in VASP, 2 runs (31 to 62 atoms): 349 to 762 s each on 16 vCPUs (AMD EPYC, Intel Xeon).", "single points on a molecule, up to PBE0, in VASP, 2 runs (31 to 62 atoms): 155 to 412 s each on 16 vCPUs (AMD EPYC, Intel Xeon)."]}